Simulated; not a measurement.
{"formula": "SrGa2S4", "space_group": "Fddd", "property": "formation and cohesive energy", "units": {"formation energy": "eV per atom", "cohesive energy": "eV per atom"}, "notes": ["These energies are for 0 K, without zero-point motion, and without spin–orbit coupling unless their method names it.", "The starting structure is a calculated one from the Materials Project, with 56 atoms in the primitive cell.", "A method without structure_from relaxed the crystal itself. Its time sums all of its runs on this crystal, with any search of magnetic orders. A method with structure_from starts from that ground state, whose runs its time leaves out, and so does one with relaxed_again_from, which then relaxes the crystal by its own method. Runs on elements and free atoms, which many crystals share, are mostly left out too. Machines differ, so like runs' times can differ severalfold. K-points are counted before symmetry."], "calculated": {"the local density approximation": [{"method": "LDA", "program": "our DFT code", "notes": ["Its PAW files were made for PBE, and in tests two programs' LDA formation energies typically differed by 0.01 eV per atom, and by 0.02 in oxides."], "values": {"formation energy": -1.234}, "vCPU_hours": 0.55, "longest_run": "Our DFT code, LDA single point with band energies (56 atoms, 2×2×2 k-mesh, bands at 35 k-points): 34 s on 16 vCPUs (AMD EPYC)"}], "GGAs": [{"method": "BLYP", "program": "our DFT code", "values": {"formation energy": -1.215}, "vCPU_hours": 0.85, "longest_run": "Our DFT code, BLYP single point with band energies (56 atoms, 2×2×2 k-mesh, bands at 15 k-points): 55 s on 16 vCPUs (Intel Xeon)"}, {"method": "PBE", "program": "VASP 6.6.1", "values": {"formation energy": -1.178}}, {"method": "PBE", "program": "our DFT code", "values": {"formation energy": -1.185}, "vCPU_hours": 0.62, "longest_run": "Our DFT code, PBE single point with band energies (56 atoms, 2×2×2 k-mesh, bands at 36 k-points): 35 s on 16 vCPUs (AMD EPYC)"}, {"method": "PBEsol", "program": "our DFT code", "values": {"formation energy": -1.206}, "vCPU_hours": 0.59, "longest_run": "Our DFT code, PBEsol single point with band energies (56 atoms, 2×2×2 k-mesh, bands at 35 k-points): 34 s on 16 vCPUs (AMD EPYC)"}, {"method": "PBEsol", "program": "VASP 6.6.1", "values": {"formation energy": -1.2}}, {"method": "revPBE", "program": "our DFT code", "values": {"formation energy": -1.136}, "vCPU_hours": 0.69, "longest_run": "Our DFT code, revPBE single point with band energies (56 atoms, 2×2×2 k-mesh, bands at 36 k-points): 45 s on 16 vCPUs (AMD EPYC)", "notes_on_the_results": {"notes": ["Its formation energy is from fcc Sr (space group Fm-3m, ferromagnetic in revPBE, unlike the real metal), α-Ga (space group Cmce) and orthorhombic S₈ (space group Fddd)."]}}, {"method": "RPBE", "program": "our DFT code", "values": {"formation energy": -1.134}, "vCPU_hours": 0.92, "longest_run": "Our DFT code, RPBE single point with band energies (56 atoms, 2×2×2 k-mesh, bands at 36 k-points): 1.7 min on 16 vCPUs (Intel Xeon)", "notes_on_the_results": {"notes": ["Its formation energy is from fcc Sr (space group Fm-3m, ferromagnetic in RPBE, unlike the real metal), α-Ga (space group Cmce) and orthorhombic S₈ (space group Fddd)."]}}], "GGAs with dispersion forces": [{"method": "BEEF-vdW", "program": "VASP 6.6.1", "values": {"formation energy": -1.222}}, {"method": "optB86b-vdW", "program": "VASP 6.6.1", "values": {"formation energy": -1.245}}, {"method": "optB88-vdW", "program": "VASP 6.6.1", "values": {"formation energy": -1.275}}, {"method": "PBE+D3", "program": "our DFT code", "values": {"formation energy": -1.238}, "vCPU_hours": 0.52, "longest_run": "Our DFT code, PBE+D3 single point with band energies (56 atoms, 2×2×2 k-mesh, bands at 35 k-points): 34 s on 16 vCPUs (AMD EPYC)"}, {"method": "rev-vdW-DF2", "program": "VASP 6.6.1", "values": {"formation energy": -1.239}}, {"method": "revPBE+D3", "program": "our DFT code", "values": {"formation energy": -1.259}, "vCPU_hours": 0.85, "longest_run": "Our DFT code, revPBE+D3 single point with band energies (56 atoms, 2×2×2 k-mesh, bands at 22 k-points): 53 s on 16 vCPUs (AMD EPYC)"}, {"method": "rVV10", "program": "VASP 6.6.1", "values": {"formation energy": -1.225}}, {"method": "vdW-DF-cx", "program": "VASP 6.6.1", "values": {"formation energy": -1.235}}, {"method": "vdW-DF2", "program": "VASP 6.6.1", "values": {"formation energy": -1.267}}, {"method": "vdW-DF3-opt2", "program": "VASP 6.6.1", "values": {"formation energy": -1.24}}], "meta-GGAs": [{"method": "LAK", "program": "VASP 6.6.1", "values": {"formation energy": -1.421}}, {"method": "MS2", "program": "VASP 6.6.1", "values": {"formation energy": -1.273}}, {"method": "revTPSS", "program": "VASP 6.6.1", "notes": ["In our tests this functional took one or more elements, which it isn't run on, to energies that seem too low by over 0.1 eV per atom. A compound could do the same."], "values": {"formation energy": -1.235}}, {"method": "r²SCAN", "program": "our DFT code", "values": {"formation energy": -1.379, "cohesive energy": 4.13}, "vCPU_hours": 0.97, "longest_run": "Our DFT code, r²SCAN single point with band energies (56 atoms, 2×2×2 k-mesh, bands at 21 k-points): 64 s on 16 vCPUs (Intel Xeon)", "notes_on_the_results": {"notes": ["Its formation energy is from fcc Sr (space group Fm-3m, ferromagnetic in r²SCAN, unlike the real metal; the moments lower it by about 8 meV per atom), α-Ga (space group Cmce) and orthorhombic S₈ (space group Fddd)."]}}, {"method": "r²SCAN", "program": "VASP 6.6.1", "values": {"formation energy": -1.377, "cohesive energy": 4.12}, "notes_on_the_results": {"notes": ["Its formation energy is from fcc Sr (space group Fm-3m, ferromagnetic in r²SCAN, unlike the real metal; the moments lower it by about 8 meV per atom), α-Ga (space group Cmce) and orthorhombic S₈ (space group Fddd)."]}}, {"method": "r²SCAN+D3", "program": "our DFT code", "values": {"formation energy": -1.396}, "vCPU_hours": 0.88, "longest_run": "Our DFT code, r²SCAN+D3 single point with band energies (56 atoms, 2×2×2 k-mesh, bands at 35 k-points): 45 s on 16 vCPUs (AMD EPYC)", "notes_on_the_results": {"notes": ["Its formation energy is from fcc Sr (space group Fm-3m, ferromagnetic in r²SCAN+D3, unlike the real metal; the moments lower it by about 8 meV per atom), α-Ga (space group Cmce) and orthorhombic S₈ (space group Fddd)."]}}, {"method": "r²SCAN+D4", "program": "our DFT code", "values": {"formation energy": -1.387}, "vCPU_hours": 0.82, "longest_run": "Our DFT code, r²SCAN+D4 single point with band energies (56 atoms, 2×2×2 k-mesh, bands at 35 k-points): 60 s on 16 vCPUs (Intel Xeon)", "notes_on_the_results": {"notes": ["Its formation energy is from fcc Sr (space group Fm-3m, ferromagnetic in r²SCAN+D4, unlike the real metal; the moments lower it by about 8 meV per atom), α-Ga (space group Cmce) and orthorhombic S₈ (space group Fddd)."]}}, {"method": "r²SCAN+rVV10", "program": "our DFT code", "values": {"formation energy": -1.386, "cohesive energy": 4.29}, "vCPU_hours": 1.0, "longest_run": "Our DFT code, r²SCAN+rVV10 single point with band energies (56 atoms, 2×2×2 k-mesh, bands at 21 k-points): 55 s on 16 vCPUs (AMD EPYC)", "notes_on_the_results": {"notes": ["Its formation energy is from fcc Sr (space group Fm-3m, ferromagnetic in r²SCAN+rVV10, unlike the real metal; the moments lower it by about 8 meV per atom), α-Ga (space group Cmce) and orthorhombic S₈ (space group Fddd)."]}}, {"method": "r²SCAN-L", "program": "VASP 6.6.1", "notes": ["In our tests this functional took one or more elements, which it isn't run on, to energies that seem too low by over 0.1 eV per atom. A compound could do the same."], "values": {"formation energy": -1.326}}, {"method": "SCAN", "program": "VASP 6.6.1", "values": {"formation energy": -1.341}, "notes_on_the_results": {"notes": ["Its formation energy is from fcc Sr (space group Fm-3m, ferromagnetic in SCAN, unlike the real metal), α-Ga (space group Cmce) and orthorhombic S₈ (space group Fddd)."]}}], "hybrid functionals": [{"method": "B3LYP", "program": "our DFT code", "values": {"formation energy": -1.363}, "vCPU_hours": 3.0, "longest_run": "Our DFT code, B3LYP relaxation (56 atoms, 4 k-points, 5 steps): 2.2 min on 32 vCPUs (AMD EPYC)"}, {"method": "HSE06", "program": "our DFT code", "values": {"formation energy": -1.325}, "vCPU_hours": 2.4, "longest_run": "Our DFT code, r²SCAN single point with band energies (56 atoms, 2×2×2 k-mesh, bands at 15 k-points): 92 s on 16 vCPUs (Intel Xeon)", "notes_on_the_results": {"notes": ["Its formation energy is from fcc Sr (space group Fm-3m, ferromagnetic in the lowest state that our search found in HSE06, unlike the real metal; the moments lower it by about 5 meV per atom), α-Ga (space group Cmce) and orthorhombic S₈ (space group Fddd)."]}}, {"method": "HSE06", "program": "VASP 6.6.1", "values": {"formation energy": -1.315}}, {"method": "HSE06+D3", "program": "our DFT code", "values": {"formation energy": -1.386}, "vCPU_hours": 2.3, "longest_run": "Our DFT code, HSE06 single point with band energies (56 atoms, 4 k-points, bands at 3 k-points): 94 s on 32 vCPUs (Intel Xeon)", "notes_on_the_results": {"notes": ["Its formation energy is from fcc Sr (space group Fm-3m, ferromagnetic in the lowest state that our search found in HSE06+D3, unlike the real metal; the moments lower it by about 5 meV per atom), α-Ga (space group Cmce) and orthorhombic S₈ (space group Fddd)."]}}, {"method": "HSEsol", "program": "our DFT code", "values": {"formation energy": -1.346}, "vCPU_hours": 16, "longest_run": "Our DFT code, HSEsol relaxation (56 atoms, 4 k-points, 5 steps): 23 min on 32 vCPUs (AMD EPYC)", "notes_on_the_results": {"notes": ["Its formation energy is from fcc Sr (space group Fm-3m, ferromagnetic in the lowest state that our search found in HSEsol, unlike the real metal), α-Ga (space group Cmce) and orthorhombic S₈ (space group Fddd)."]}}, {"method": "PBE0", "program": "our DFT code", "values": {"formation energy": -1.342}, "vCPU_hours": 2.6, "longest_run": "Our DFT code, PBE0 relaxation (56 atoms, 4 k-points, 4 steps): 1.9 min on 32 vCPUs (Intel Xeon)"}, {"method": "r²SCAN0", "program": "our DFT code", "values": {"formation energy": -1.456}, "vCPU_hours": 3.0, "longest_run": "Our DFT code, r²SCAN0 relaxation (56 atoms, 4 k-points, 4 steps): 1.7 min on 32 vCPUs (Intel Xeon)", "notes_on_the_results": {"notes": ["Its formation energy is from fcc Sr (space group Fm-3m, ferromagnetic in the lowest state that our search found in r²SCAN0, unlike the real metal), α-Ga (space group Cmce) and orthorhombic S₈ (space group Fddd)."]}}, {"method": "r²SCANh", "program": "our DFT code", "values": {"formation energy": -1.411}, "vCPU_hours": 2.3, "longest_run": "Our DFT code, r²SCANh relaxation (56 atoms, 4 k-points, 4 steps): 90 s on 32 vCPUs (Intel Xeon)", "notes_on_the_results": {"notes": ["Its formation energy is from fcc Sr (space group Fm-3m, ferromagnetic in the lowest state that our search found in r²SCANh, unlike the real metal; the moments lower it by about 15 meV per atom), α-Ga (space group Cmce) and orthorhombic S₈ (space group Fddd)."]}}]}, "without_a_value": [{"methods": ["AM05 in VASP"], "why": "It ran, and gave no value of this that we count. Its report says: Elemental S couldn't be calculated in AM05, so there is no formation energy."}, {"methods": ["r²SCAN in ABINIT"], "why": "It gave no result. Our own script stopped ABINIT's run of band energies, because its log had been silent for 30 minutes. But ABINIT logs only the first k-point of such a run, so it was probably still working. That is listed as an error, though the stop was ours."}, {"methods": ["OFR2 in VASP"], "why": "It gave no result. The electrons did not reach self-consistency."}]}